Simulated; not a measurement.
{"formula": "TiTa3", "space_group": "P4/mmm", "property": "Bader charges", "method": {"name": "r²SCAN, with Bader's analysis of the density", "program": "our DFT code", "known_error": "In our tests on over 100 crystals, our DFT code's and VASP's mean charges of an element differed by 0.01 e in the median, and by about 0.3 e at most, in perchlorates, where our DFT code's match a calculation with all the electrons."}, "notes": ["Sites are numbered by element in the order of the structure's list, and are given only where an element's atoms differ by 0.05 e or more.", "A Bader charge is not an oxidation state: in a salt it's usually smaller, and in an alloy it also counts how the atoms share the space.", "Our own script averages the atoms' charges, and gives any maximum of the density on a bond between two like atoms of a non-metal or metalloid to those atoms.", "Electrons between the atoms, as in an electride, count as an atom's unless the density has a maximum there.", "The values leave out spin–orbit coupling.", "The remaining notes are on the crystal's structure and ground state.", "r²SCAN can give a metal moments that are too large, or that the real one lacks, and can choose the wrong order."], "values": {"mean_charges_e": {"Ti": 0.98, "Ta": -0.33}, "charges_of_unlike_sites_e": {"Ta1": -0.25, "Ta2": -0.37}, "mean_basin_volumes_Å3": {"Ti": 11.4, "Ta": 20.0}}, "structure": {"cell": {"a": 4.665, "c": 3.279}, "sites": [["Ti", "1a", 0, 0, 0], ["Ta", "1c", 0.5, 0.5, 0], ["Ta", "2e", 0, 0.5, 0.5]], "relaxed_in": "r²SCAN", "starting_structure": "a calculated one from the Alexandria database"}, "ground_state": {"method": "r²SCAN", "program": "our DFT code", "energy_above_hull_meV_per_atom": 63, "magnetic_order": "antiferromagnetic"}, "run_times": {"this_property": ["Our DFT code, r²SCAN single point with Bader charges (8 atoms, 1,372 k-points, spin-polarised): 30 s on 16 vCPUs (AMD EPYC)."]}}